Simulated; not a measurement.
{"formula": "Y2CoAuAl4", "space_group": "Amm2", "property": "Bader charges", "method": {"name": "r²SCAN, with Bader's analysis of the density", "program": "our DFT code", "known_error": "In our tests on over 100 crystals, our DFT code's and VASP's mean charges of an element differed by 0.01 e in the median, and by about 0.3 e at most, in perchlorates, where our DFT code's match a calculation with all the electrons."}, "notes": ["Sites are numbered by element in the order of the structure's list, and are given only where an element's atoms differ by 0.05 e or more.", "A Bader charge is not an oxidation state: in a salt it's usually smaller, and in an alloy it also counts how the atoms share the space.", "Our own script averages the atoms' charges, and gives any maximum of the density on a bond between two like atoms of a non-metal or metalloid to those atoms.", "Electrons between the atoms, as in an electride, count as an atom's unless the density has a maximum there.", "The values leave out spin–orbit coupling.", "The remaining notes are on the crystal's structure and ground state.", "r²SCAN puts the magnetic metals Cr, Fe and Co too low in energy beside many of their compounds, so one that has been made can seem unstable, most of all where that element is among its competing phases."], "structure": {"cell": {"a": 6.981, "b": 4.146, "c": 10.359}, "sites": [["Y", "2a", 0, 0, 0], ["Y", "2b", 0.5, 0, 0.1265], ["Co", "2a", 0, 0, 0.2717], ["Au", "2b", 0.5, 0, 0.8455], ["Al", "4c", 0.1833, 0, 0.7144], ["Al", "4c", 0.2889, 0, 0.4037]], "relaxed_in": "r²SCAN", "starting_structure": "a calculated one from the Open Quantum Materials Database"}, "values": {"mean_charges_e": {"Y": 1.62, "Co": -3.17, "Au": -3.49, "Al": 0.86}, "charges_of_unlike_sites_e": {"Y1": 1.59, "Y2": 1.64, "Al1": 0.83, "Al2": 0.89}, "mean_basin_volumes_Å3": {"Y": 16.1, "Co": 27.7, "Au": 34.4, "Al": 13.9}}, "ground_state": {"method": "r²SCAN", "program": "our DFT code", "energy_above_hull_meV_per_atom": 74, "magnetic_order": "none"}, "run_times": {"this_property": ["Our DFT code, r²SCAN single point with Bader charges (8 atoms, 576 k-points): 38 s on 4 vCPUs (AMD EPYC)."]}}